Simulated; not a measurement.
{"formula": "ZnBeS2", "space_group": "R3m", "property": "effective masses", "method": {"name": "r²SCAN without spin–orbit coupling or phonons, as the bare bands' conductivity masses, averaged over each edge's carriers at 300 K", "program": "The DFT code and BoltzTraP2 26.3.1", "known_error": "In our tests against HSE06 with spin–orbit coupling, r²SCAN's mean masses were 8% off for the electrons of 12 semiconductors and 13% off for the holes of nine, which were mostly too light."}, "notes": ["A carrier's mass is the harmonic mean over directions.", "The distance to the next band is the least at one k-point, among the states within 0.1 eV of the edge.", "Spin–orbit coupling splits a degenerate valence top, and can make the holes' density-of-states mass lighter.", "Coordinates of k are in the reciprocal axes of the conventional cell.", "The remaining notes are on the crystal's structure and ground state.", "The gap in r²SCAN is typically 20 to 30% too narrow, by our tests."], "values": {"electron_mass_mₑ": 0.41, "electron_masses_by_direction_mₑ": {"in the ab plane": 0.45, "along c": 0.35}, "electron_density_of_states_mass_mₑ": 0.95, "effective_density_of_conduction_states_at_300_K_per_cm3": 2.3e+19, "conduction_bottom_at": "zone-boundary point k = (0, 0.5, 1)", "distance_to_the_next_conduction_band_eV": 0.86, "hole_mass_mₑ": 0.68, "hole_masses_by_direction_mₑ": {"in the ab plane": 0.51, "along c": 2.1}, "hole_density_of_states_mass_mₑ": 1.6, "effective_density_of_valence_states_at_300_K_per_cm3": 5.3e+19, "valence_top_at": "Γ", "distance_to_the_next_valence_band_eV": 0.0}, "structure": {"cell": {"a": 3.629, "c": 17.867}, "sites": [["Zn", "3a", 0, 0, 0], ["Be", "3a", 0, 0, 0.4994], ["S", "3a", 0, 0, 0.1297], ["S", "3a", 0, 0, 0.6162]], "relaxed_in": "r²SCAN", "starting_structure": "a calculated one from the Materials Project"}, "ground_state": {"method": "r²SCAN", "program": "dft", "energy_above_hull_meV_per_atom": 51, "magnetic_order": "none"}, "notes_on_the_results": {"notes": ["Two bands meet at the valence top, to within 5 meV."]}, "run_times": {"this_property": ["r²SCAN single point with band energies, 5 runs (4 atoms, 196 k-points): from 8 s (bands at 320 k-points) to 17 s (bands at 254 k-points) on 4 vCPUs (AMD EPYC), summing to 58 s.", "BoltzTraP2, band interpolation and Boltzmann transport (4 atoms, 4 bands, 585 irreducible k-points): 8 s on 4 vCPUs (Intel Xeon).", "Together these used 4.4 vCPU-minutes."]}}